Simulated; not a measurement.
{"formula": "PdPt9Sn2", "space_group": "P4/mmm", "property": "orbital make-up of the electronic states", "method": {"name": "r²SCAN, with Löwdin's projections of the states", "program": "our DFT code", "known_error": "In our tests on 61 crystals, our DFT code and VASP agreed within 0.05 eV on a centre and 1 point on a share nine times in ten, but another choice of orbitals often changes a share by 10 to 60% of itself, and typically moves a centre by 0.1 eV, or by 0.3 for an early metal's d and 0.7 for a metal's p."}, "notes": ["Our DFT code projects the states on free atoms' orbitals, made orthogonal by Löwdin's method, and our own script averages over energy, so counts and shares are approximate.", "A shell's centre is the mean energy of the middle 80% of its filled states, over all its element's atoms, and its marks are the means around their 10% and 90% points. Its count includes its share of the bonds, so a formally empty shell has one too.", "Energies are from the Fermi level, and states are counted down to −12 eV, or −17 for Sn 5s and Sn 5p. A shell may have gaps between its marks, so its centre is a mean and needn't be a level. Weight in a distant band can pull a mark far out, and the centre too.", "Densities of states are of both spins, and are converged to about 5%, except beside narrow peaks and in dips. Those at the Fermi level are averaged over about 0.1 eV, so beside a steep edge they take in its tail.", "The rest of the states lies in shells that aren't named, such as most elements' outer s, or in no orbital, as between the atoms. Most metals' empty p shells aren't projected on, so their neighbours' counts and shares take in part of that weight.", "These states are calculated without spin–orbit coupling, which would split Pt 5d and Sn 5p."], "structure": {"cell": {"a": 3.996, "c": 11.965}, "sites": [["Pd", "1a", 0, 0, 0], ["Pt", "1c", 0.5, 0.5, 0], ["Pt", "2e", 0, 0.5, 0.5], ["Pt", "2h", 0.5, 0.5, 0.3329], ["Pt", "4i", 0, 0.5, 0.1638], ["Sn", "2g", 0, 0, 0.3264]], "relaxed_in": "r²SCAN", "starting_structure": "a calculated one from the Alexandria database"}, "values": {"filled_shells": {"Pd 4d": {"electrons_per_atom": 9.2, "centre_eV": -2.59, "lower_mark_eV": -5.2, "upper_mark_eV": -0.5}, "Pt 5d": {"electrons_per_atom": 9.0, "centre_eV": -3.34, "lower_mark_eV": -5.8, "upper_mark_eV": -0.9}, "Sn 5s": {"electrons_per_atom": 1.4, "centre_eV": -8.49, "lower_mark_eV": -10.8, "upper_mark_eV": -1.5}, "Sn 5p": {"electrons_per_atom": 2.5, "centre_eV": -5.33, "lower_mark_eV": -7.7, "upper_mark_eV": -1.9}}, "states_at_the_fermi_level_per_eV_per_atom": 1.01, "mean_states_per_eV_per_atom_in_ranges_from_the_fermi_level": {"−1.5 to 0 eV": 1.01, "−0.3 to 0 eV": 1.02, "0 to 0.3 eV": 0.8, "0 to 1.5 eV": 0.39}, "shares_at_the_fermi_level_percent": {"Pt 5d": 75, "Pd 4d": 11, "Sn 5p": 3, "Sn 5s": 3, "the rest": 9}, "states_at_the_fermi_level_per_eV_per_atom_of_its_element": {"Pd 4d": 1.33, "Pt 5d": 1.01, "Sn 5s": 0.16, "Sn 5p": 0.19}}, "ground_state": {"method": "r²SCAN", "program": "our DFT code", "energy_above_hull_meV_per_atom": 36, "magnetic_order": "none"}, "notes_on_the_results": {"notes": ["Within 1.5 eV of the Fermi level the density of states, per eV and atom and averaged over about 0.1 eV, is highest (1.29) at the lower end of that range. Within 1.5 eV of the Fermi level it is lowest (0.16) at +0.85 eV."]}, "run_times": {"this_property": ["Our DFT code, r²SCAN single point with density of states (12 atoms, 243 k-points, 1,734-point k-mesh for the density of states): 18 s on 16 vCPUs (AMD EPYC)."]}}